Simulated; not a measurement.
{"formula": "LaBSe3", "space_group": "P2_1/c", "property": "spin–orbit splittings at the band edges", "method": {"name": "r²SCAN with spin–orbit coupling", "program": "dft", "known_error": "In our tests on 11 semiconductors with no atom heavier than tellurium, r²SCAN's split-off energies were typically 5% under the measured ones (in Carrier and Wei, arXiv:cond-mat/0403409), while its gaps are usually too narrow, and its spin splittings have had only one test against measurement (Sakano et al., arXiv:1205.3005)."}, "notes": ["The bands, and so the gap, were made self-consistent with spin–orbit coupling, with no atom moved.", "The crystal has an inversion, which with time reversal keeps every level twofold, so no band's spins are split.", "Coordinates of k are in the reciprocal axes of the conventional cell.", "The remaining notes are on the crystal's structure and ground state.", "The gap in r²SCAN is typically 20 to 30% too narrow, by our tests."], "values": {"r²SCAN_gap_without_the_coupling_eV": 1.26, "r²SCAN_gap_with_the_coupling_eV": 1.25, "valence_top_at": "Γ", "conduction_bottom_at": "zone-boundary point k = (0.5, 0.5, −0.5)", "valence_spin_splitting_meV": 0, "valence_spin_splitting_coefficient_α_eV_Å": 0, "conduction_spin_splitting_meV": 0, "conduction_spin_splitting_coefficient_α_eV_Å": 0}, "structure": {"cell": {"a": 5.908, "b": 8.175, "c": 11.075, "beta": 115.64}, "sites": [["La", "4e", 0.1705, 0.1111, 0.2334], ["B", "4e", 0.1172, 0.5602, 0.0546], ["Se", "4e", 0.0205, 0.2037, 0.9432], ["Se", "4e", 0.3095, 0.023, 0.7495], ["Se", "4e", 0.3785, 0.6279, 0.9856]], "relaxed_in": "r²SCAN", "starting_structure": "a calculated one from the Alexandria database"}, "ground_state": {"method": "r²SCAN", "program": "dft", "energy_above_hull_meV_per_atom": 99, "magnetic_order": "none"}, "notes_on_the_results": {"notes": ["Without the coupling, neither edge is a threefold level that lies clear of the other bands, so no split-off energy is given."]}, "run_times": {"this_property": ["r²SCAN+SOC single point with band energies (20 atoms, 24 k-points, with a search for the band edges over many further k-points): 26 s on 16 vCPUs (AMD EPYC)."]}}